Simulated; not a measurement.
{"formula": "YNi2Ir3", "space_group": "P6/mmm", "property": "relaxed structure and formation energy", "method": {"name": "r²SCAN", "program": "our DFT code", "known_error": "On alloys and other crystals with few anions or none in our tests, it missed measured formation enthalpies by 0.05 eV per atom and volumes by 1.5% on average. Its competing phases and elements may have used one too. Put on one zero, their energies agreed within 0.13 meV per atom in nine of ten, but about one magnetic run in fifty ended in another state."}, "notes": ["A learned potential took the relaxation's first steps, and DFT finished it. No distortion of lower symmetry was looked for, except any that an order of spins or orbitals brings, so the crystal may be unstable against one.", "The values with spin–orbit coupling rest on a further run, with no atom moved. All the others leave it out. In our tests on six compounds, our DFT code and VASP differed by 0.01 eV per atom on average in the coupling's effect on the formation energy.", "The hull is built from a list of measured and predicted phases of these elements, in the same method. Most of those were relaxed by a learned potential and then loosely by DFT, which in a few left the potential's cell as it was.", "In our tests the cohesive energies of 22 transition metals missed by 0.4 eV per atom on average, and a compound carries its elements' errors in proportion.", "The states at the Fermi level are averaged over about 0.1 eV.", "The formation energy is relative to hcp Y (ferromagnetic in r²SCAN, unlike the real metal; the moments lower that metal by about 40 meV per Y atom), ferromagnetic fcc Ni and fcc Ir.", "Our list of phases has no other structure of this formula, so none was compared."], "structure": {"cell": {"a": 5.186, "c": 4.018}, "sites": [["Y", "1a", 0, 0, 0], ["Ni", "2c", "1/3", "2/3", 0], ["Ir", "3g", 0.5, 0, 0.5]], "relaxed_in": "r²SCAN", "before_relaxation": {"source": "a calculated one, made by putting other elements into a structure from the Materials Project or the Crystallography Open Database and relaxing it with the learned potential PET-OMat", "space_group": "P6/mmm", "cell": {"a": 5.221, "c": 4.043}, "sites": [["Y", "1a", 0, 0, 0], ["Ni", "2c", "1/3", "2/3", 0], ["Ir", "3g", 0.5, 0, 0.5]]}}, "values": {"formation_energy_eV_per_atom": -0.443, "energy_above_hull_meV_per_atom": 11, "cohesive_energy_eV_per_atom": 6.24, "band_gap_eV": 0.0, "states_at_fermi_level_per_eV_per_atom": 0.77, "unenhanced_sommerfeld_coefficient_mJ_per_K2_per_mol_of_atoms": 1.81, "density_g_per_cm3": 13.89, "volume_Å3_per_atom": 15.6, "magnetic_order": "none", "formation_energy_with_spin_orbit_eV_per_atom": -0.457, "band_gap_with_spin_orbit_eV": 0.0, "states_at_fermi_level_with_spin_orbit_per_eV_per_atom": 0.78, "dimensions_of_bonding": 3, "is_polar": false, "nearest_neighbours_Å": {"Ni–Ir": 2.51, "Y–Ni": 2.99}, "neighbours": {"Y": "6 Ni at 2.99 Å and 12 Ir at 3.28 Å", "Ni": "6 Ir at 2.51 Å, 3 Y at 2.99 Å and 3 Ni at 2.99 Å", "Ir": "4 Ni at 2.51 Å, 4 Ir at 2.59 Å and 4 Y at 3.28 Å [icosahedron]"}, "lowest_mixture_of_other_formulas": [{"formula": "Y3Ni2Ir7", "space_group": "R-3m", "share_of_atoms": 0.667, "formation_energy_eV_per_atom": -0.674, "structure_is_from": "Alexandria"}, {"formula": "NiIr", "space_group": "I4_1/amd", "share_of_atoms": 0.222, "formation_energy_eV_per_atom": -0.021, "structure_is_from": "Alexandria"}, {"formula": "Ni", "share_of_atoms": 0.111}], "energy_above_that_mixture_meV_per_atom": 11}, "notes_on_the_results": {"notes": ["The relaxed crystal is itself among the listed phases, one from OQMD.", "No lower state came from starting with parallel or opposed spins."]}, "run_times": {"relaxation_and_ground_state": ["Our DFT code, r²SCAN single point, 13 runs: from 5 s (6 atoms, 150 k-points, spin-polarised) to 33 s (12 atoms, 216 k-points, spin-polarised, light settings) on 4 vCPUs (AMD EPYC), summing to 2.5 min.", "Our DFT code, r²SCAN single point (12 atoms, 240 k-points, spin-polarised, light settings): 13 s on 16 vCPUs (AMD EPYC).", "Our DFT code, r²SCAN relaxation (6 atoms, 441 k-points, 5 steps): 7 s on 4 vCPUs (AMD EPYC).", "Our DFT code, r²SCAN single point with band energies (6 atoms, 640 k-points, bands at 209 k-points): 9 s on 4 vCPUs (AMD EPYC).", "Our DFT code, r²SCAN single point with density of states (6 atoms, 252 k-points, 2,016-point k-mesh for the density of states): 12 s on 4 vCPUs (AMD EPYC).", "Our DFT code, r²SCAN+SOC single point with density of states (6 atoms, 252 k-points, 2,016-point k-mesh for the density of states): 12 s on 16 vCPUs (AMD EPYC).", "Together these used 18 vCPU-minutes."]}}